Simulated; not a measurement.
{"formula": "FeSb2O4", "space_group": "P4_2/mbc", "property": "the electronic and static permittivities, Born charges and optical vibrations at Γ", "method": {"name": "the dielectric response, starting from the crystal as relaxed in HSE06", "program": "our DFT code", "run_in": "HSE06", "as_run": ["Our DFT code calculated the response to a field and the vibrations at Γ by perturbation theory in HSE06, for the relaxed crystal, in its magnetic order. The force constants come from a coarser k-mesh than usual, on which soft polar vibrations come out too soft."], "by_quantity": ["birefringence: HSE06, of the electrons alone, at long wavelengths; in size", "refractive index: HSE06, of the electrons alone, at long wavelengths"], "in_general": "Perturbation theory gives the electronic permittivity and, except in most magnets, the Born charges. Where it can't take the ground state's functional, another stands in. Harmonic vibrations give the ions' part. Against measurements, r²SCAN's electronic permittivity was typically 5% off (HSE06's 2%), at worst 31% high or 66% low, and the top frequency 3%. Across 120 crystals, r²SCAN's static permittivity was typically 4% off below 20, and 21% above. Our DFT code gives the electrons' response and force constants. A repeat uses VASP. Our own scripts take slopes where runs give only forces or Berry phases, impose symmetry and sum rules, find the modes, and apply Gonze and Lee's formulas."}, "notes": ["Our DFT code calculated the response to a field and the vibrations at Γ by perturbation theory in HSE06, for the relaxed crystal, in its magnetic order. The force constants come from a coarser k-mesh than usual, on which soft polar vibrations come out too soft."], "caution": "Some of these results are doubtful; see the notes after them.", "structure": {"cell": {"a": 8.712, "c": 5.921}, "sites": [["Fe", "4d", 0, 0.5, 0.25], ["Sb", "8h", 0.1667, 0.1779, 0], ["O", "8g", 0.1805, 0.6805, 0.25], ["O", "8h", 0.1375, 0.398, 0]], "relaxed_in": "HSE06", "starting_structure": "a measured one from the Crystallography Open Database"}, "values": {"electronic_permittivity": 4.25, "static_permittivity": null, "refractive_index": 2.061, "birefringence": 0.08, "lowest_optical_vibration_at_Γ_in_cm⁻¹": -108, "highest_vibration_at_Γ_without_the_longitudinal_shift_in_cm⁻¹": 748, "highest_vibration_at_Γ_with_the_longitudinal_shift_in_cm⁻¹": 748}, "notes_on_the_results": {"notes": ["Electronic permittivity ε∞, with the ions held: 4.14 in the plane of a and b and 4.47 along c, with a mean of 4.25. Well below the gap and above the vibrations, the mean gives a refractive index of 2.061, and the birefringence is 0.080, with the higher index for a field along c.", "Born charges in e, as means over directions: Fe +2.41 (principal values +2.21, +2.40 and +2.63), Sb +3.07 (principal values +2.27, +3.41 and +3.54), O1 −2.17 (principal values −3.62, −1.91 and −0.97), O2 −2.11 (principal values −3.19, −1.79 and −1.36).", "The static permittivity is too unsure to count as a result. A vibration at Γ is imaginary, at 108i cm⁻¹, so in HSE06 the crystal would distort, unless zero-point motion or heat holds it. The ions' response holds only at a minimum. Moving the atoms along the vibration at 108i cm⁻¹ would lower the space group to C2/c or P2_1/c, or further, depending on how its components are combined. As calculated, the static permittivity would be 8.31 in the plane of a and b and 11.6 along c, with a mean of 9.40.", "Optical vibrations at Γ, without the longitudinal shift, run from 108i to 748 cm⁻¹, and number 81. The lowest one's kinetic energy is 93% O, and the highest one's 93% O. With the field that a long polar wave brings, the polar vibrations reach 729 cm⁻¹ at most, so the highest frequency is still the 748 of one that isn't polar.", "By site, the lowest vibration's kinetic energy is 66% O2 and 27% O1."], "on_the_method": {"caveats": ["The static permittivity is too unsure to count as a result. A vibration at Γ is imaginary, at 108i cm⁻¹, so in HSE06 the crystal would distort, unless zero-point motion or heat holds it."]}}, "run_times": {"this_calculation": ["Our DFT code, HSE06 DFPT Γ-point phonons with their ground state (28 atoms, 8 k-points, spin-polarised): 68 min on 32 vCPUs (AMD EPYC).", "Our DFT code, HSE06 single point (28 atoms, 16 k-points, spin-polarised): 58 s on 16 vCPUs (AMD EPYC).", "Our DFT code, HSE06 DFPT permittivity and Born charges with their ground state (28 atoms, 16 k-points, spin-polarised): 29 min on 32 vCPUs (AMD EPYC).", "Together these used 52 vCPU-hours."]}}